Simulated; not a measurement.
{"material": "bilayer AlSe", "family": "van der Waals bilayers", "design": {"layer": "AlSe"}, "joint": "bilayer AlSe", "method": "Two layers in vacuum, at 0 K, with their atoms and lattice relaxed in r²SCAN+rVV10 (PAW, 500 eV, and 700 eV for the lattice). They are also pressed up to 1.2 Å closer and relaxed again, and the lower minimum is kept. Stiffnesses are those between the layers' centres of mass, with each plane of atoms free to move as a whole, and that for shear is the mean of two directions. The parted layers keep the joint's lattice. Where a crystal has two unlike gaps that alternate, only one is calculated. Band gaps are found on a k-mesh, where any spin–orbit shift is r²SCAN's, and any shift to HSE06 is interpolated from a mesh that may be coarser. Energies and forces have no spin–orbit coupling or dipole correction. No other stacking, magnetic order or charge-density wave is sought.", "check_against_measurements": {"summary": "Against the shear modes of few-layer graphene, hBN and 18 stacks of chalcogenides, measured by Raman scattering or pump and probe, the mean shear stiffness was 38% off in a change between two of them, and it met the check's bar only without Bi₂Te₃ (Zhao et al., 2014), which had been set aside beforehand. It was too low in every case, and by 26 to 62% in the tellurides, among them MnBi₂Te₄ (Bartram et al., 2022), the only magnet or ternary, and one crystal's softer direction was threefold off (Froehlicher et al., 2017). Against breathing modes the normal stiffness was too low in 17 of 20 crystals, and most of its error is from Bi₂Te₃ and MnBi₂Te₄, whose measurements others contradict. The gap was 0.15 Å wider on average than 26 bulk crystals' (Crystallography Open Database), or 0.08 Å without the four whose outermost atoms are pnictogens. The work of separation missed its bar, and at 0.19 J/m² off in a change did no better than predicting none.", "properties": {"shear stiffness": {"bar": "met", "least_change_taken_as_resolved": "40%"}, "normal stiffness": {"bar": "missed, with an error in a change of 76% on all 20 crystals, against a bar of 28%, and 104% for predicting no change", "least_change_taken_as_resolved": "80%"}, "gap between the layers": {"bar": "missed, with an error in a change of 0.33 Å, against a bar of 0.15, and 0.64 for predicting no change", "least_change_taken_as_resolved": "0.35 Å"}}, "failed": {"work of separation": "an error in a change of 0.19 J/m², against a bar of 0.10 and 0.19 for predicting no change"}}, "start": "The layers began as they lie in a library's structure of the crystal, which a learned potential had relaxed. The library doesn't list that structure as measured. Their gap began at 4.27 Å. Once relaxed, they were pressed 1.2 Å closer and relaxed again, which led to the same energy, within 0.002 J/m².", "spins": "The calculation has no spin polarisation.", "k_mesh": [17, 17], "values": {"normal_stiffness_GPa_per_nm": 39.6, "breathing_mode_per_cm": 27.7, "breathing_mode_share_of_rigid_motion": 1.0, "shear_stiffness_GPa_per_nm": 10.2, "shear_modes_per_cm": [14.1, 14.1], "gap_between_outermost_nuclei_angstrom": 3.367, "nearest_atoms": "Se–Se", "nearest_distance_angstrom": 4.0, "work_of_separation_J_per_m2": 0.223, "rigid_pull_angstrom_and_J_per_m2": [[-0.356, 0.0379], [-0.176, 0.0077], [0.004, 0.0], [0.184, 0.0058], [0.364, 0.0192], [0.544, 0.0363], [0.724, 0.0544], [0.904, 0.0723], [1.084, 0.089]], "one_layer_as_it_lies_in_the_joint": {"method": "HSE06 plus r²SCAN's spin–orbit shift", "band_gap_eV": 2.7}, "bilayer": {"method": "HSE06 plus r²SCAN's spin–orbit shift", "band_gap_eV": 2.34}}, "structure_before_relaxing": {"lattice_angstrom": [[3.7872, 0.0, 0.0], [-1.8936, 3.2798, 0.0], [0.0, 0.0, 29.16]], "symbols": ["Al", "Se", "Al", "Se", "Al", "Al", "Se", "Se"], "positions_angstrom": [[0.0, 0.0, 11.287], [1.894, 1.093, 12.447], [0.0, 0.0, 8.705], [1.894, 1.093, 7.545], [1.894, 1.093, 17.876], [1.894, 1.093, 20.456], [0.0, 2.187, 16.717], [0.0, 2.187, 21.615]], "layer": [0, 0, 0, 0, 1, 1, 1, 1]}, "structure": {"lattice_angstrom": [[3.744, 0.0, 0.0], [-1.872, 3.2424, 0.0], [0.0, 0.0, 29.16]], "symbols": ["Al", "Se", "Al", "Se", "Al", "Al", "Se", "Se"], "positions_angstrom": [[0.0, 0.0, 11.748], [1.872, 1.081, 12.895], [0.0, 0.0, 9.169], [1.872, 1.081, 8.023], [1.872, 1.081, 17.408], [1.872, 1.081, 19.987], [0.0, 2.162, 16.261], [0.0, 2.162, 21.133]], "layer": [0, 0, 0, 0, 1, 1, 1, 1]}, "run_times": ["r²SCAN+rVV10 relaxation of the lattice in the DFT code, 2 runs (8 atoms): 85 to 159 s each on 16 vCPUs (AMD EPYC, Intel Xeon).", "r²SCAN+rVV10 relaxation (8 atoms): 8 s on 16 vCPUs (AMD EPYC).", "r²SCAN+rVV10 relaxation, 2 runs (4 atoms): 19 s each on 4 vCPUs (Intel Xeon).", "r²SCAN+rVV10 single points, 6 runs (8 atoms): 26 to 166 s each on 16 vCPUs (AMD EPYC).", "r²SCAN+rVV10 band edges, 4 runs (4 to 8 atoms): 4 to 11 s each on 16 vCPUs (AMD EPYC).", "r²SCAN spin–orbit band edges, 2 runs (4 to 8 atoms): 7 to 58 s each on 16 vCPUs (AMD EPYC, Intel Xeon).", "HSE06 band edges, 2 runs (4 to 8 atoms): 10 to 48 s each on 16 vCPUs (AMD EPYC, Intel Xeon)."]}